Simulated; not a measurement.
{"title": "HF breaking the Si–O back bond of (*O)₂SiF₂, with a neighbouring group of the surface as the proton's relay, on amorphous SiO₂ with 1.4 free OH per nm² (after 1 HF), at site 1", "sort": "cleavage of a back bond", "process": "chemical etching, by neutral molecules or atoms in a vacuum, with no ions, light or solvent", "equation": "(*O)₂SiF₂ + HF(g) → (*O)SiF₃ + *OH", "notation": "A star marks an atom that is bound to the rest of the solid, a dot a dangling bond, and (g) one molecule or atom in the gas.", "surface": "amorphous SiO₂ with 1.4 free OH per nm². On the reacting Si atom, F took the place of OH. The surface had already been through (*O)₃SiF + HF(g) → (*O)₂SiF₂ + *OH. Each earlier step gave the lowest such product that a search found, whatever its barrier. The values are those of this slab's site 1 alone, and a glass's other sites can differ widely, even with the same formula.", "molecules": ["HF, hydrogen fluoride"], "series": [{"series": "A molecule breaks one of a surface atom's bonds (the etchant: HF; the surface: amorphous SiO₂ with 1.4 free OH per nm²; the site: 1; the bond: to *O (a back bond); the atom's end groups: F₂; the atom's bonds to the solid: 2; the earlier steps: 1 × HF)", "what_changes": "the proton's relay", "here": "a group of the surface"}, {"series": "A molecule breaks one of a surface atom's bonds (the etchant: HF; the proton's relay: a group of the surface; the atom's end groups: F₂; the atom's bonds to the solid: 2; the earlier steps: 1 × HF; the kind of bond: one to the solid)", "what_changes": "the surface and its site, and where an atom has unlike bonds the one that breaks", "here": "amorphous SiO₂ with 1.4 free OH per nm²; site 1; (*O)₂SiF₂; bond to *O (a back bond)"}, {"series": "A molecule breaks one of a surface atom's bonds (the etchant: HF; the proton's relay: a group of the surface; the surface: amorphous SiO₂ with 1.4 free OH per nm²; the site: 1; the atom's end groups at first: F; the kind of bond: one to the solid; the earlier steps' gas: HF)", "what_changes": "the number of earlier steps on that atom", "here": "1, (*O)₂SiF₂, bond to *O (a back bond)"}], "method": {"slab": "The slab was cut from a glass that the learned potential PET-MAD-S 1.6 quenched from the melt, and that r²SCAN+rVV10 relaxed to zero stress. Its lower part is held, and the cut bonds there are capped with H or OH. That potential chose which silanols to condense, and annealed the top, and r²SCAN+rVV10 then chose among several forms. For this record DFT relaxed all but the 34 held atoms of the slab's 96 (Si₂₉H₈O₅₇F₂), in a periodic cell of 12.05 by 12.04 Å at 91° (1.45 nm²) that is 25 Å high. The cell's sides and the held atoms' places were set beforehand, with our DFT code, another plane-wave PAW code.", "dft": "Plane-wave PAW DFT in VASP 6.6.1, with a cutoff of 500 eV, the Γ point alone, Gaussian smearing of 0.01 eV and a dipole correction. Each gas is one molecule in a box, at the same cutoff. The PAW datasets are VASP's F_GW_new, H_GW, O_GW_new and Si, whose projectors are applied in real space on slabs. Structures were converged on r²SCAN+rVV10's own forces, to 0.03 eV/Å unless a doubt says otherwise, by our optimiser, in which a learned potential only chooses the next point. Each energy is then a single point from a fresh start, with its total moment held at a whole number. Where a closed shell on a slab had orbitals that polarise easily, or a narrow gap, a start with opposed moments was tried too, and a triplet if that won, if the gap was narrow or, in r²SCAN+rVV10, if one atom had filled and empty levels close together. A molecule with a small gap was tried at other total moments. Other methods began from r²SCAN+rVV10's moments, and on a slab kept an open shell's total. The lowest state is given, and that search can miss a lower one. The values in HSE06-D3(BJ), rev-vdW-DF2 and RPBE are such single points on r²SCAN+rVV10's structures, and not those methods' own minima or saddles. RPBE has no dispersion term, so can put a state that dispersion binds, as it does a large adsorbed molecule, far too high. Short launches in RPBE start each run, seed its spins, and print the charges of r²SCAN+rVV10's orbitals, which they then hold still. Their energies and forces, of which VASP can warn, aren't used. HSE06's exact exchange is on VASP's coarser grid (PRECFOCK = Fast), which by an estimate puts about 1% of such cases off by 0.02 to 0.05 eV, or over 10% of a small value.", "search": "Paths were searched with the potential PET-MAD (PET-MAD-S 1.6, learned from r²SCAN without spin), with D3(BJ) added. From 2 choices of reacting atoms it relaxed 154 poses with the bonds half made, tried to climb from 9 of them to saddles, and drove the bonds from 42 other starts, and found 5 paths, repeats included. 5 of the lowest paths were then tried in DFT. The record gives one that runs downhill from the gas if there is one, and otherwise the lowest, preferring those without side reactions. Each saddle has a negative curvature in DFT, and was followed down on both sides. A lower path, or another reaction altogether, may exist. Any barrier between the gas and the path's start wasn't searched for in DFT. Beside those counts, a second search from 24 new starts, with another learned potential, offered DFT no further path. The lowest product was also sought by a second search, from new starts. Paths were only sought at the bonds that have a relay nearby, but products at any of the site's like bonds. DFT also relaxed an adsorbed form that an earlier search had met on this surface, for this step or another. That gave the adsorbed complex.", "clusters": "A value “on a cluster” is the slab's in HSE06-D3(BJ), plus the named method's less HSE06-D3(BJ)'s on H17F3O9Si6, which is cut from each structure around the reacting atoms, with H on its 15 cut bonds. A gas is its own cluster. Those runs are PySCF's, all-electron and scalar-relativistic (X2C), with density fitting and no counterpoise correction. The functionals are in x2c-TZVPPall with added diffuse functions, and the VV10 and rVV10 terms are evaluated on densities that were converged without them. Whatever the cluster leaves out, such as most of a molecule's binding by dispersion, stays the hybrid's. As a test of the cut, the change from r²SCAN+rVV10 to HSE06-D3(BJ) in the barrier differs by 0.02 eV between cluster and slab, or 1% of that value. In six steps of deposition, ωB97M-V's values on a cluster lay a mean 0.07 eV (6%) from its values on the whole slab in our DFT code, mostly binding more, and 0.19 eV (25%) for one adsorption.", "zero_point_terms": "They are harmonic, from the vibrations of 11 atoms at and around the reacting bonds, with all the others held. DFT's are from central differences of 0.03 Å, which soften the turning of an X–H, so that a free H₂'s or HF's reads up to about 200i cm⁻¹. "}, "known_errors": ["Where 17 saddles from the same search were set against experiments, mostly for small molecules on silicon and metals, r²SCAN+rVV10's energy from the gas was off by 0.38 eV on average (70% of their mean size), and too low in 16. Against seven measured activation energies of eliminations from silanes, halodisilanes and germanes in the gas, r²SCAN+rVV10 with zero-point terms was off by 0.18 eV on average (8%), and missed our mark on the changes between like reactions (0.28 eV off, or about 100% of their mean size). On those molecules ωB97M-V (7%) and CCSD(T) (5%) met our marks. The highest step of one atom's removal didn't predict the measured activation energies of eight whole etches of Si and SiO₂, and missed our mark. Three of those, all by halogens or their atoms, had a stage for which no path to a stable product was found, and the other five were off by 0.8 eV on average (about 80%). These checks, and any counts of repeated searches, are from calculations in our DFT code, another code. The quickest 26 of 28 steps that were searched afresh in both codes had the same sort of outcome, though in one a search found only a part of the path. Their r²SCAN+rVV10 barriers and other energies differed by a mean 0.018 eV (under 2%), and by at most 0.05 eV but for two reaction energies (0.13 and 0.28 eV), whose searches probably found different products. The other 2 weren't compared.", "In a random 44 steps with a whole barrier, a harder search from another seed moved that by a mean 0.04 eV (3%), and lowered no highest saddle by over 0.05 eV, but in two it found only a barrier 0.3 or 0.5 eV (5 or 48%) higher. Of eight with a partial or stray path, it lowered one by 1.05 eV (75% of those barriers' mean). Of 11 with no barrier, it gave a saddle in one. ", "Energies are electronic ones, extrapolated to no smearing, with no zero-point, thermal or entropy terms and no spin–orbit coupling. They hold for this slab and coverage, and the slab's size wasn't varied for this case.", "A surface that earlier steps prepared may not be in its lowest form. "], "doubts": ["This is one patch of 1.5 nm² of one glass, whose sites differ from each other and from other patches'. It has strained small rings, and hollows about 5 Å deep. Its two silanols are a vicinal pair, with no hydrogen bond. One top Si is strongly flattened, and may be unusually reactive.", "Some of these results are doubtful; see the notes after them."], "reacting_bonds": {"mechanism_searched": "The reacting Si atom gains F, and the O atom from which it parts gains H. The proton goes by way of a neighbouring group of the surface, which takes it and gives up one of its own.", "site_and_mechanism": "by a relay", "bonds_to_form": ["Si79–F97", "O80–H98", "O68–H96"], "bonds_to_break": ["F97–H98", "O80–H96", "Si79–O68"]}, "outcome": "Two saddles were found on the path.", "values": [{"quantity": "barrier, with further reactions", "definition": "The energy of saddle 1 less that of the adsorbed complex. It's the path's largest rise from a minimum to a later saddle. The path itself starts 0.13 eV above the latter, and no barrier between those two was calculated. It isn't that of the equation as written, since other bonds have changed too (in saddle 1, Si79–F94 parted or parting).", "eV": {"r²SCAN+rVV10": 1.17, "HSE06-D3(BJ)": 1.3, "rev-vdW-DF2": 1.13, "RPBE": 1.2, "ωB97M-V on a cluster": 1.27}, "agreement": "The slab's 3 methods with dispersion span 0.17 eV, or 15% of r²SCAN+rVV10's value.", "zero_point_term_to_add_eV": {"r²SCAN+rVV10": -0.02}}, {"quantity": "saddle's energy from the gas, with further reactions", "definition": "The energy of saddle 1 less that of the reactants apart. It's negative where the saddle lies below the gas's level. It isn't that of the equation as written, since other bonds have changed too (in saddle 1, Si79–F94 parted or parting).", "eV": {"r²SCAN+rVV10": 0.61, "HSE06-D3(BJ)": 0.86, "rev-vdW-DF2": 0.65, "RPBE": 1.25, "ωB97M-V on a cluster": 0.84}, "agreement": "The slab's 3 methods with dispersion agree on the sign, and span 0.25 eV, or 41% of r²SCAN+rVV10's value. RPBE, without dispersion, has the same sign as r²SCAN+rVV10.", "zero_point_term_to_add_eV": {"r²SCAN+rVV10": 0.06}}, {"quantity": "reverse barrier, with further reactions", "definition": "The energy of saddle 1 less that of the path's end. It's the largest such rise on the way back from the path's end. It isn't that of the equation as written, since other bonds have changed too (in saddle 1, Si79–F94 parted or parting).", "eV": {"r²SCAN+rVV10": 1.5, "HSE06-D3(BJ)": 1.69, "rev-vdW-DF2": 1.5, "RPBE": 1.91, "ωB97M-V on a cluster": 1.68}, "agreement": "The slab's 3 methods with dispersion span 0.19 eV, or 13% of r²SCAN+rVV10's value.", "zero_point_term_to_add_eV": {"r²SCAN+rVV10": -0.02}}, {"quantity": "largest rise, with further reactions", "definition": "Each method's own largest rise from one state to a later one, between the reactants and the products, among the states that it calculated. In r²SCAN+rVV10 it's from the adsorbed complex to saddle 1. It isn't that of the equation as written, since other bonds have changed too (in saddle 1, Si79–F94 parted or parting).", "eV": {"r²SCAN+rVV10": 1.17, "HSE06-D3(BJ)": 1.3, "rev-vdW-DF2": 1.13, "RPBE": 1.25, "ωB97M-V on a cluster": 1.27}, "agreement": "The slab's 3 methods with dispersion span 0.17 eV, or 15% of r²SCAN+rVV10's value.", "zero_point_term_to_add_eV": {"r²SCAN+rVV10": -0.02}}, {"quantity": "adsorption energy", "definition": "The energy of the adsorbed complex less that of the reactants apart. It's negative where the gas binds, before it reacts. Only places near the reacting sites were searched.", "eV": {"r²SCAN+rVV10": -0.56, "HSE06-D3(BJ)": -0.45, "rev-vdW-DF2": -0.48, "RPBE": 0.05, "ωB97M-V on a cluster": -0.43}, "agreement": "The slab's 3 methods with dispersion agree on the sign, and span 0.11 eV, or 20% of r²SCAN+rVV10's value. RPBE, without dispersion, has the opposite sign to r²SCAN+rVV10.", "zero_point_term_to_add_eV": {"r²SCAN+rVV10": 0.08}}, {"quantity": "reaction energy", "definition": "The energy of the path's end less that of the reactants apart. It's negative where the step releases energy. The product is the minimum in which this path ends, and may not be the lowest.", "eV": {"r²SCAN+rVV10": -0.89, "HSE06-D3(BJ)": -0.83, "rev-vdW-DF2": -0.84, "RPBE": -0.66, "ωB97M-V on a cluster": -0.84}, "agreement": "The slab's 3 methods with dispersion agree on the sign, and span 0.06 eV, or 7% of r²SCAN+rVV10's value. RPBE, without dispersion, has the same sign as r²SCAN+rVV10.", "zero_point_term_to_add_eV": {"r²SCAN+rVV10": 0.08}}], "notes": ["Where two minima follow each other on the path, the saddle between them wasn't located. They can differ in conformation or in bonding.", "A separate search over sites and conformers found no product of this equation alone that lies more than 0.05 eV below this path's.", "No rate is given, since the barrier or the vibrations that were calculated don't support one."], "states": {"about": "All of these are r²SCAN+rVV10's, unless a key names another method. An atom's number is its place in the cell, and a bonded neighbour is any atom within about 1.3 times the sum of the covalent radii, which at a saddle can be a mere contact. Energies count from the surface before the step, with any arriving gas far away. An imaginary wavenumber is from DFT's curvature along a direction that the optimiser's model gave, so its size is roughly a lower limit. Stiff vibrations are the harmonic ones above 1300 cm⁻¹, of the atoms around the reacting bonds alone. A slab's gap and edges are those of the whole thin slab at its k-points, surface states and underside included, so they aren't the material's own. Where a molecule has no bound empty level, its LUMO is a state of its box. The dipole is the whole cell's, and is positive where its positive end is on top. Bader's charges are from VASP's smooth valence density, in basins that critic2 found, and in tests lay up to 0.23 e from those of our DFT code (about 6% of Si's, and 10% of H's). ", "in_order": [{"state": "the surface before the step", "is": "a minimum", "lengths_Å": {"O68–H96": 3.78, "O80–H96": 0.96, "Si79–O68": 1.61}, "stiff_vibrations_per_cm": [3849], "bonded_neighbours_Å": {"O68": "Si79 1.61, Si62 1.63", "Si79": "F95 1.58, F94 1.58, O70 1.59, O68 1.61", "O80": "H96 0.96, Si75 1.61", "H96": "O80 0.96"}, "bader_charges_e": {"O68": -1.62, "Si79": 3.26, "O80": -1.48, "H96": 0.69}, "gap_eV": {"r²SCAN+rVV10": 6.0, "HSE06-D3(BJ)": 7.12}, "band_edges_from_the_vacuum_eV": {"r²SCAN+rVV10": {"highest_filled": -8.19, "lowest_empty": -2.19}, "HSE06-D3(BJ)": {"highest_filled": -9.14, "lowest_empty": -2.01}}, "dipole_e_Å": -0.59, "angles_deg": {"Si79–O68–Si62": 130}}, {"state": "the arriving gas", "is": "a molecule of HF", "lengths_Å": {"F97–H98": 0.92}, "stiff_vibrations_per_cm": [4055], "bonded_neighbours_Å": {"F97": "H98 0.92", "H98": "F97 0.92"}, "bader_charges_e": {"F97": -0.77, "H98": 0.77}, "homo_lumo_gap_eV": {"r²SCAN+rVV10": 9.72, "HSE06-D3(BJ)": 10.73}}, {"state": "the adsorbed complex", "is": "a minimum off the path, the lowest that was found with the gas whole, which may lie at another site", "energy_eV": -0.56, "lengths_Å": {"F97–H98": 0.95, "H98–O65": 1.65, "F97–Si79": 2.9}, "stiff_vibrations_per_cm": [3393, 3832], "bonded_neighbours_Å": {"O65": "Si47 1.60, Si71 1.75", "Si79": "F94 1.58, F95 1.59, O70 1.60, O68 1.61", "F97": "H98 0.95", "H98": "F97 0.95"}, "bader_charges_e": {"O65": -1.6, "Si79": 3.27, "F97": -0.81, "H98": 0.77, "sum over the atoms from the gas": -0.04}, "gap_eV": {"r²SCAN+rVV10": 5.9, "HSE06-D3(BJ)": 7.03}, "dipole_e_Å": -0.86, "other_bonds_since_the_reactants": "O50–Si71 formed"}, {"state": "the path's start", "is": "a minimum", "energy_eV": -0.43, "lengths_Å": {"Si79–F97": 3.46, "O80–H98": 1.8, "O68–H96": 4.37, "F97–H98": 0.94, "O80–H96": 0.96, "Si79–O68": 1.61}, "other_bonds_since_the_reactants": "O50–Si71 formed"}, {"state": "intermediate 1", "is": "a minimum", "energy_eV": 0.27, "lengths_Å": {"Si79–F97": 1.76, "O80–H98": 1.11, "O68–H96": 4.75, "F97–H98": 1.26, "O80–H96": 0.97, "Si79–O68": 1.68}, "other_bonds_since_the_reactants": "O50–Si71 formed"}, {"state": "saddle 1", "is": "a saddle", "energy_eV": 0.61, "lengths_Å": {"Si79–F97": 1.65, "O80–H98": 0.97, "O68–H96": 2.9, "F97–H98": 1.94, "O80–H96": 1.17, "Si79–O68": 1.67}, "angles_deg": {"H98–F97–Si79": 118, "O68–Si79–F97": 136, "F97–H98–O80": 112, "H96–O80–H98": 101, "O80–H96–O68": 114, "Si79–O68–H96": 57}, "imaginary_wavenumber_per_cm": 221, "stiff_vibrations_per_cm": [1423, 1595, 3656], "bonded_neighbours_Å": {"O68": "Si62 1.61, Si79 1.67", "Si79": "O70 1.62, O68 1.67, F95 1.64, F97 1.65, F94 1.86", "O80": "H98 0.97, H96 1.17, Si75 1.71", "H96": "O80 1.17, F94 1.22", "F97": "Si79 1.65", "H98": "O80 0.97"}, "bader_charges_e": {"O68": -1.61, "Si79": 3.28, "O80": -1.43, "H96": 0.71, "F97": -0.85, "H98": 0.71, "sum over the atoms from the gas": -0.14}, "gap_eV": {"r²SCAN+rVV10": 5.99, "HSE06-D3(BJ)": 7.1}, "dipole_e_Å": -0.31, "other_bonds_since_the_reactants": "F94–H96 formed"}, {"state": "intermediate 2", "is": "a minimum", "energy_eV": -0.32, "lengths_Å": {"Si79–F97": 1.57, "O80–H98": 0.96, "O68–H96": 4.98, "F97–H98": 2.97, "O80–H96": 1.71, "Si79–O68": 1.61}, "other_bonds_since_the_reactants": "F94–H96 formed, and Si79–F94 parted"}, {"state": "intermediate 3", "is": "a minimum", "energy_eV": -0.42, "lengths_Å": {"Si79–F97": 1.58, "O80–H98": 0.96, "O68–H96": 2.67, "F97–H98": 4.25, "O80–H96": 4.1, "Si79–O68": 1.62}, "other_bonds_since_the_reactants": "F94–H96 formed, and Si79–F94 parted"}, {"state": "saddle 2", "is": "a saddle", "energy_eV": 0.51, "lengths_Å": {"Si79–F97": 1.6, "O80–H98": 0.96, "O68–H96": 1.17, "F97–H98": 4.02, "O80–H96": 3.7, "Si79–O68": 1.76}, "angles_deg": {"H98–F97–Si79": 45, "O68–Si79–F97": 94, "F97–H98–O80": 132, "H96–O80–H98": 61, "O80–H96–O68": 102, "Si79–O68–H96": 83}, "imaginary_wavenumber_per_cm": 720, "stiff_vibrations_per_cm": [1908, 3777], "bonded_neighbours_Å": {"O68": "H96 1.17, Si62 1.68, Si79 1.76", "Si79": "O70 1.59, O68 1.76, F95 1.59, F97 1.60, F94 1.93", "O80": "H98 0.96, Si75 1.60", "H96": "O68 1.17, F94 1.21", "F97": "Si79 1.60", "H98": "O80 0.96"}, "bader_charges_e": {"O68": -1.55, "Si79": 3.27, "O80": -1.51, "H96": 0.69, "F97": -0.84, "H98": 0.72, "sum over the atoms from the gas": -0.12}, "gap_eV": {"r²SCAN+rVV10": 5.97, "HSE06-D3(BJ)": 7.1}, "dipole_e_Å": -0.51, "other_bonds_since_the_reactants": "F94–H96 formed"}, {"state": "the path's end", "is": "a minimum", "energy_eV": -0.89, "lengths_Å": {"Si79–F97": 1.56, "O80–H98": 0.96, "O68–H96": 0.97, "F97–H98": 3.69, "O80–H96": 4.19, "Si79–O68": 3.74}, "stiff_vibrations_per_cm": [3744, 3849], "bonded_neighbours_Å": {"O68": "H96 0.97, Si62 1.61", "Si79": "F97 1.56, F95 1.57, F94 1.57, O70 1.60", "O80": "H98 0.96, Si75 1.62", "H96": "O68 0.97", "F97": "Si79 1.56", "H98": "O80 0.96"}, "bader_charges_e": {"O68": -1.49, "Si79": 3.28, "O80": -1.44, "H96": 0.69, "F97": -0.83, "H98": 0.65, "sum over the atoms from the gas": -0.18}, "gap_eV": {"r²SCAN+rVV10": 5.7, "HSE06-D3(BJ)": 6.82}, "dipole_e_Å": -0.42, "other_bonds_since_the_reactants": "O50–Si71 formed"}]}, "structures": {"about": "Positions in Å of the reacting groups and the atoms that hold them, with the vacuum along +z. The minima and saddles are r²SCAN+rVV10's. The slab is periodic in its plane, so two bonded atoms may be printed a cell apart.", "the path's start": "Si62 13.13 6.16 12.77; O68 11.54 5.87 13.03; O70 9.56 4.97 14.69; Si75 13.20 8.72 14.60; Si79 10.80 5.95 14.46; O80 12.54 8.43 16.07; F94 11.85 5.68 15.60; F95 10.27 7.44 14.57; H96 13.02 7.84 16.65; F97 10.06 8.04 17.12; H98 10.85 8.27 16.67", "saddle 1": "Si62 13.12 6.28 12.86; O68 11.59 6.43 13.34; O70 9.65 5.40 14.98; Si75 13.51 8.72 14.55; Si79 10.65 6.65 14.70; O80 13.08 8.10 16.09; F94 12.11 5.98 15.64; F95 9.63 7.71 13.98; H96 12.70 7.00 15.96; F97 10.64 7.68 15.99; H98 12.31 8.52 16.51", "saddle 2": "Si62 13.22 6.21 12.84; O68 11.58 6.03 13.16; O70 9.52 4.83 14.79; Si75 13.30 8.72 14.69; Si79 10.98 5.45 14.72; O80 12.80 8.51 16.20; F94 10.24 7.20 14.40; F95 11.56 6.07 16.07; H96 10.92 6.96 13.42; F97 11.89 4.13 14.70; H98 12.22 7.77 16.38", "the path's end": "Si62 12.95 6.20 12.69; O68 11.35 6.02 12.63; O70 8.15 6.34 15.73; Si75 13.13 8.68 14.60; Si79 9.63 6.94 15.82; O80 12.54 8.29 16.06; F94 9.90 7.86 14.58; F95 9.76 7.80 17.13; H96 10.79 6.81 12.56; F97 10.70 5.79 15.85; H98 12.34 9.00 16.67"}, "notes_on_the_results": {"doubts": ["Intermediate 1 lies 0.70 eV above the path's start. No path up to it was converged, so a higher saddle may lie there.", "By the path's start, O50–Si71 formed too. The equation doesn't show that, and the energies include it.", "By intermediate 2, Si79–F94 parted too. The equation doesn't show that, and the energies include it."]}, "run_times": ["search for the lowest product with the learned potential PET-MAD and D3(BJ), 3 runs (96 to 98 atoms): 428 to 465 s each on 16 vCPUs (AMD EPYC).", "relaxations with the learned potential PET-MAD and D3(BJ) (96 atoms): 351 s on 8 vCPUs (AMD EPYC).", "search for the step's paths with the learned potential PET-MAD and D3(BJ) (98 atoms): 6,091 s on 16 vCPUs (Intel Xeon).", "starts for a second search with the learned potential PET-MAD and D3(BJ) (98 atoms): 441 s on 8 vCPUs (AMD EPYC).", "searches for saddles and their ends with a learned potential, and not DFT (98 atoms): 61 s on one shared H100.", "first guesses at the step's saddles with the learned potential PET-MAD and D3(BJ) (98 atoms): 570 s on 16 vCPUs (AMD EPYC).", "relaxations with a learned potential, and not DFT (98 atoms): 80 s on one shared H100.", "checks of the proposed structures with the learned potential PET-MAD and D3(BJ) (98 atoms): 33 s on 8 vCPUs (AMD EPYC).", "single points of a molecule or a capped cluster in HSE06-D3(BJ), ωB97M-V, r²SCAN+rVV10, in a triple-zeta basis, in PySCF, 5 runs (33 to 35 atoms): 397 to 617 s each on 16 vCPUs (AMD EPYC, Intel Xeon).", "single points of a molecule or a capped cluster in HSE06-D3(BJ), ωB97M-V, r²SCAN+rVV10, in a triple-zeta basis, in PySCF (2 atoms): 10 s on 8 vCPUs (AMD EPYC)."]}